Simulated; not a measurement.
{"formula": "CaGa2As2", "space_group": "R-3m", "property": "electronic permittivity and Born charges", "method": {"name": "HSE06 perturbation theory, with the ions held, on the structure from r²SCAN", "program": "dft", "known_error": "In our tests of HSE06 on 19 crystals without moments, the electronic permittivity was typically 2% from the measured one, and at worst 35% too low."}, "notes": ["The structure's stability wasn't tested in HSE06."], "caution": "Some of these results are doubtful; see the notes after them.", "values": {"electronic_permittivity": null, "refractive_index": null, "principal_refractive_indices": null, "birefringence": null, "reflectance_below_the_gap": null, "electronic_polarisability_Å3_per_formula_unit": null, "electronic_permittivity_tensor": null, "born_charges_e": null}, "structure": {"cell": {"a": 3.987, "c": 24.966}, "sites": [["Ca", "3a", 0, 0, 0], ["Ga", "6c", 0, 0, 0.4513], ["As", "6c", 0, 0, 0.2564]], "relaxed_in": "r²SCAN", "starting_structure": "a calculated one from the Materials Project"}, "ground_state": {"method": "r²SCAN", "program": "dft", "energy_above_hull_meV_per_atom": 0, "magnetic_order": "none"}, "notes_on_the_results": {"notes": ["The numbers that follow are only as calculated, and are too unsure to count as results. The response to a field didn't converge with the k-points of our usual mesh, nor with those of a finer one.", "Electronic permittivity ε∞, with the ions held: 11.11 in the plane of a and b and 11.76 along c, with a mean of 11.33. Well below the gap and above the vibrations, the mean gives a refractive index of 3.366, and the birefringence is 0.095, with the higher index for a field along c.", "Born charges in e, as means over directions: Ca +2.73 (principal values +2.20, +2.20 and +3.79), Ga +1.82 (principal values +1.01, +2.22 and +2.22), As −3.18.", "Where the gap without exact exchange is narrow or closed, as it is here, HSE06's electronic permittivity can be far off.", "The remaining notes are on the crystal's structure and ground state.", "In r²SCAN, a gap as narrow as this crystal's is often half the real one, or less."]}, "run_times": {"this_property": ["HSE06 single point (5 atoms, 100 k-points): 10 s on 16 vCPUs (AMD EPYC).", "HSE06 DFPT permittivity and Born charges with their ground state (5 atoms, 100 k-points): 6.6 min on 16 vCPUs (AMD EPYC).", "HSE06 DFPT permittivity and Born charges with their ground state (5 atoms, 392 k-points): 28 min on 32 vCPUs (AMD EPYC).", "Together these used 17 vCPU-hours."]}}